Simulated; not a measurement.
{"formula": "V2Co3Ir3", "space_group": "Pmmm", "property": "relaxed structure and formation energy", "method": {"name": "r²SCAN", "program": "dft", "known_error": "On magnetic metals in our tests, it missed measured formation enthalpies by 0.08 eV per atom and volumes by 2% on average. Its competing phases and elements may have used any of our builds. Put on one zero, their energies agreed within 0.13 meV per atom in nine of ten, but about one magnetic run in fifty ended in another state."}, "notes": ["A learned potential took the relaxation's first steps, and DFT finished it. No distortion of lower symmetry was looked for, except any that an order of spins or orbitals brings, so the crystal may be unstable against one.", "The values with spin–orbit coupling rest on a further run, with no atom moved and the spins started along c. All the others leave it out.", "The hull is built from a list of measured and predicted phases of these elements, in the same method. Most of those were relaxed by a learned potential and then loosely by DFT, which in a few left the potential's cell as it was.", "In our tests the cohesive energies of 22 transition metals missed by 0.4 eV per atom on average, and a compound carries its elements' errors in proportion.", "The states at the Fermi level are averaged over about 0.1 eV.", "A label such as Co1 counts that element's sites, in the structure's order.", "The formation energy is relative to bcc V, ferromagnetic fcc Co (lower in r²SCAN than its usual form) and fcc Ir.", "Our list of phases has no other structure of this formula, so none was compared.", "r²SCAN puts the magnetic metals Cr, Fe and Co too low in energy beside many of their compounds, so one that has been made can seem unstable, most of all where that element is among its competing phases. In our tests, the formation energies of CoSb, Co₂P, Zr₂Co, HfCo₂, FeGe, FeSi and Cr₃Si lay about 0.1 to 0.2 eV per atom above measured ones, but those of Pt's alloys with Cr or Fe (CrPt₃, FePt, FePt₃ and Fe₃Pt) lay about as far below.", "r²SCAN can give a metal moments that are too large, or that the real one lacks, and can choose the wrong order."], "caution": "Some of these results are doubtful; see the notes after them.", "structure": {"cell": {"a": 3.72, "b": 3.723, "c": 7.226}, "sites": [["V", "2q", 0, 0, 0.2476], ["Co", "1e", 0, 0.5, 0], ["Co", "2t", 0.5, 0.5, 0.2482], ["Ir", "1b", 0.5, 0, 0], ["Ir", "1d", 0.5, 0, 0.5], ["Ir", "1g", 0, 0.5, 0.5]], "relaxed_in": "r²SCAN", "before_relaxation": {"source": "a calculated one from the Alexandria database", "space_group": "Pmmm", "cell": {"a": 3.726, "b": 3.729, "c": 7.26}, "sites": [["V", "2q", 0, 0, 0.2428], ["Co", "1e", 0, 0.5, 0], ["Co", "2t", 0.5, 0.5, 0.246], ["Ir", "1b", 0.5, 0, 0], ["Ir", "1d", 0.5, 0, 0.5], ["Ir", "1g", 0, 0.5, 0.5]]}}, "values": {"formation_energy_eV_per_atom": -0.285, "energy_above_hull_meV_per_atom": 81, "cohesive_energy_eV_per_atom": 5.9, "band_gap_eV": 0.0, "states_at_fermi_level_per_eV_per_atom": 0.47, "unenhanced_sommerfeld_coefficient_mJ_per_K2_per_mol_of_atoms": 1.1, "density_g_per_cm3": 14.19, "volume_Å3_per_atom": 12.51, "magnetic_order": "antiferromagnetic", "kind_of_order_is_decided_in_this_method": false, "net_moment_μB_per_formula_unit": 0.0, "formation_energy_with_spin_orbit_eV_per_atom": -0.288, "band_gap_with_spin_orbit_eV": 0.0, "states_at_fermi_level_with_spin_orbit_per_eV_per_atom": 0.49, "dimensions_of_bonding": 3, "is_polar": false, "nearest_neighbours_Å": {"Co–Co": 2.58, "V–Co": 2.58, "V–Ir": 2.58, "Co–Ir": 2.59}, "neighbours": {"V": "6 Ir (2 at 2.58 and 4 at 2.61 Å) and 6 Co (2 at 2.58 and 4 at 2.63 Å) [cuboctahedron]", "Co1": "4 V at 2.58 Å, 4 Co at 2.58 Å and 4 Ir at 2.63 Å [cuboctahedron]", "Co2": "2 Co at 2.58 Å, 6 Ir (2 at 2.59 and 4 at 2.60 Å) and 4 V at 2.63 Å [cuboctahedron]", "Ir1": "4 V at 2.58 Å and 8 Co (4 at 2.59 and 4 at 2.63 Å) [cuboctahedron]", "Ir2": "4 Co at 2.60 Å, 4 V at 2.61 Å and 4 Ir at 2.63 Å [cuboctahedron]", "Ir3": "4 Co at 2.60 Å, 4 V at 2.61 Å and 4 Ir at 2.63 Å [cuboctahedron]"}, "shortest_distances_of_other_pairs_Å": {"V–V": 3.58}, "lowest_mixture_of_other_formulas": [{"formula": "VIr", "space_group": "Cmmm", "share_of_atoms": 0.375, "formation_energy_eV_per_atom": -0.605, "structure_is_from": "the Materials Project"}, {"formula": "Co", "share_of_atoms": 0.375}, {"formula": "VIr3", "space_group": "P6_3/mmc", "share_of_atoms": 0.25, "formation_energy_eV_per_atom": -0.554, "structure_is_from": "the Materials Project"}], "energy_above_that_mixture_meV_per_atom": 81}, "notes_on_the_results": {"notes": ["The VIr₃ in the mixture lies 19 meV per atom below a measured form, which is in space group Pm-3m (COD 1538096).", "The magnetic order is undecided, since the lowest states are too close to rank with confidence."]}, "run_times": {"relaxation_and_ground_state": ["The learned potential PET-OMat, first guess at the structure, which DFT may not use (8 atoms): 19 s on 4 vCPUs (Intel Xeon).", "r²SCAN single point (8 atoms, 100 k-points, spin-polarised): 25 s on 4 vCPUs (AMD EPYC).", "r²SCAN single point, 2 runs (16 atoms, 216 k-points, spin-polarised, light settings): 3.4 to 5.3 min each on 16 vCPUs (AMD EPYC).", "r²SCAN relaxation, 5 runs: from 9 s (8 atoms, 392 k-points, 5 steps) to 36 s (16 atoms, 192 k-points, spin-polarised, 6 steps) on 16 vCPUs (AMD EPYC), summing to 1.7 min.", "r²SCAN single point, 13 runs (8 atoms, light settings): from 9 s (448 k-points) to 39 s (448 k-points, spin-polarised) on 4 vCPUs (AMD EPYC), summing to 5.1 min.", "r²SCAN single point, 28 runs (spin-polarised): from 13 s (16 atoms, 224 k-points, light settings) to 59 s (16 atoms, 243 k-points, light settings) on 16 vCPUs (AMD EPYC), summing to 12 min.", "r²SCAN single point with band energies (16 atoms, 448 k-points, bands at 202 k-points, spin-polarised): 55 s on 16 vCPUs (AMD EPYC).", "r²SCAN single point with density of states (16 atoms, 96 k-points, 768-point k-mesh for the density of states, spin-polarised): 25 s on 16 vCPUs (AMD EPYC).", "r²SCAN+SOC single point with density of states (16 atoms, 96 k-points, 768-point k-mesh for the density of states): 1.9 min on 16 vCPUs (AMD EPYC).", "Together these used 7.1 vCPU-hours."]}}